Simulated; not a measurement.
{"material": "amorphous SiO₂/largely crystalline HfO₂ with an oxide layer of 50% C and 50% Dy", "family": "dipole layers between amorphous silica and largely crystalline hafnia", "design": {"dopant": "Dy", "codopant": "C", "share": 50}, "added_cations_1e14_per_cm2": {"C": 3.63, "Dy": 3.63}, "method": "Learned potentials made this structure. NEP89 quenched the two films, and PET-MAD relaxed them, and then, with every mass set to 25 u, melted the middle of the stack at 5000 K, held it at 3200 K for 4.5 ps, cooled it to 1400 K in 9 ps and then to 100 K, and relaxed it. r²SCAN in our DFT code at 500 eV (PAW, Γ point, dipole correction) then relaxed it for up to 12 steps, towards 0.12 eV/Å. Atoms tagged 0 stayed where the potentials put them, and those tagged 2 moved as one body. The undoped stacks' and crystalline oxides' values were calculated beforehand in our DFT code, with the same PAW files. A threshold shift is the vacuum step of a blank, which is the same stack with a layer of HfO₂, less this stack's. The learned potential is poor for open 4f shells, so it melted Y in place of Dy, and only the DFT relaxation tells the two apart. There Dy is trivalent, with its 4f electrons held in the core, so their levels are left out of the gap. In trials with C alone, no chain of bonds joined the silica to the hafnia in 12 of 16 cells. The shift of such a cell is that of two separate faces with the oxide between them, and not of a bonded gate stack. About half of the carbon was free CO₂.", "check_against_measurements": "This method missed its check: for six elements, differences between mean shifts were 0.32 V off, where 0.25 was allowed and predicting no change gives 0.44. That supports a large change's direction, and not its size. The other quantities are unchecked. No measured shift was compared for C. Measured with Dy alone, in other stacks: about −0.25 V from a 1 nm cap, of which an unknown share reached the interface (Van Elshocht et al., Journal of Vacuum Science and Technology B 27, 209, 2009).", "limits": "There is no silicon channel, gate metal or fixed charge, and the layer was put at the interface by hand. The potentials have no explicit long-range electrostatics. PET-MAD's energies favour large dipoles more than r²SCAN's do, so it probably exaggerates differences between layers. The slab's free faces can set its gap. The melt's height is fixed by an assumed volume for each oxide, which the added thickness mostly repeats.", "note": "This is one small glass. Its step scatters from glass to glass by 0.6 to 1.2 V, depending on the layer, so only the mean of many is a prediction. A state's shares are as our DFT code divides it among the atoms, and another division would give other shares.", "caution": "Some of these results are doubtful; see the notes after them.", "zero_of_the_shifts": "The blank only adds HfO₂ to HfO₂, which should shift nothing, yet its vacuum step lies 0.26 ± 0.05 V from that of the stack with no layer, for an unknown cause. So the zero of these shifts is unsure by about that much, and those from the blank were mostly more negative than the measured ones.", "threshold_shift_of_all_cells_V": {"mean": -0.302, "standard_error": 0.087, "cells": 124, "mean_from_the_stack_with_no_layer": -0.033}, "r2SCAN": {"vacuum_step_hafnia_less_silica_eV": -0.567, "slab_gap_eV": 4.061, "highest_filled_state_shares": {"O": 0.96, "Si": 0.0, "Hf": 0.04, "C": 0.0, "Dy": 0.0}, "lowest_empty_state_shares": {"O": 0.45, "Si": 0.0, "Hf": 0.22, "C": 0.29, "Dy": 0.03}, "threshold_shift_V": -0.953, "largest_force_left_eV_per_angstrom": 0.169, "dopants": {"C": {"effective_coordination_number": 2.73, "oxygen_bond_angstrom": 1.25, "share_of_its_oxygens_on_Si": 0.0, "share_of_its_oxygens_on_Hf": 0.64}, "Dy": {"effective_coordination_number": 5.25, "oxygen_bond_angstrom": 2.238, "share_of_its_oxygens_on_Si": 0.5, "share_of_its_oxygens_on_Hf": 0.4}}, "Si_O_Si_bridges": 43, "oxygens_on_one_Si": 10, "O_O_bonds": 0}, "structure_from_the_learned_potentials": {"cell_angstrom": [10.5, 10.5, 30.0], "elements": "O Si O Si O O O Si O O Si Si O O Si Si O Si O Si O O O O O O Si O O Si Si O Si O O O O O O O O O Si O Si Si Si Si O O O O O O O O Si Si O O O O Si Si O O Si O O O O Si O O Hf O Hf O O O O O O O Hf Hf O Hf O O O O O O O O O O O Hf O Hf O O O Hf Hf O Hf O Hf O O O O Hf O O O O O Hf Hf Hf O Hf O Hf O O O O O Hf Hf O Hf Hf Hf O Hf O Hf O O C O C Dy O O O C O O O O O O Dy O Dy O C O Dy", "tags": "1001101011100111000101100011100111001000000110010111100010001011001111101211211111111112221221112222222121112221222121212221111122212112222111221111111111111111111111", "positions_angstrom": [[5.529, 1.209, 12.346], [8.084, 5.656, 6.712], [2.458, 1.23, 7.909], [0.515, 1.251, 16.265], [4.053, 6.153, 10.054], [4.621, 7.228, 5.618], [2.464, 3.209, 9.982], [8.967, 0.831, 7.297], [3.901, 7.388, 12.359], [3.665, 0.156, 14.128], [2.947, 3.51, 11.513], [7.81, 8.662, 6.914], [7.625, 8.585, 8.547], [8.276, 6.827, 10.616], [3.084, 6.45, 11.33], [6.606, 9.196, 9.672], [8.011, 5.58, 8.341], [2.859, 3.557, 5.88], [8.404, 7.239, 6.386], [8.007, 6.779, 12.216], [5.014, 1.647, 7.355], [8.61, 8.219, 12.712], [9.799, 3.047, 12.693], [6.356, 9.006, 6.282], [0.539, 3.223, 8.077], [4.599, 8.04, 8.081], [5.872, 2.505, 11.424], [9.198, 4.427, 10.441], [6.44, 6.806, 12.603], [5.016, 5.669, 6.032], [3.93, 6.607, 8.507], [5.658, 8.276, 10.598], [1.226, 7.401, 9.311], [2.63, 5.053, 11.997], [9.648, 1.973, 6.348], [4.716, 5.544, 7.609], [1.2, 0.964, 10.408], [10.43, 6.488, 9.065], [6.643, 5.344, 5.948], [5.637, 10.237, 8.871], [2.336, 6.854, 8.265], [2.965, 3.714, 7.491], [6.07, 1.26, 8.502], [7.242, 3.254, 11.898], [5.394, 7.965, 12.171], [10.417, 3.417, 6.558], [4.815, 8.59, 6.552], [8.699, 9.63, 11.886], [9.85, 0.458, 8.591], [10.096, 9.742, 11.092], [0.686, 7.608, 16.024], [9.444, 1.405, 16.428], [1.752, 7.202, 10.835], [3.967, 4.629, 5.285], [7.546, 1.38, 7.855], [0.984, 8.976, 9.157], [5.218, 0.254, 13.628], [3.644, 0.997, 6.767], [3.87, 9.921, 6.336], [9.304, 4.615, 6.328], [4.565, 3.437, 11.576], [1.226, 3.705, 5.576], [9.025, 5.811, 9.584], [8.722, 3.977, 11.956], [8.76, 9.914, 6.509], [3.258, 1.998, 5.52], [0.327, 10.332, 9.716], [5.624, 9.244, 13.123], [6.017, 2.14, 9.851], [8.611, 5.401, 12.796], [7.544, 9.927, 10.797], [2.073, 2.758, 8.443], [1.226, 10.489, 17.077], [3.248, 9.062, 22.894], [8.839, 3.974, 19.44], [8.415, 6.54, 18.863], [1.496, 7.948, 23.179], [0.24, 7.844, 18.718], [1.49, 7.413, 21.071], [8.901, 4.591, 17.364], [3.836, 4.357, 15.22], [2.915, 4.812, 19.638], [3.679, 10.052, 19.453], [0.165, 5.173, 19.31], [10.235, 6.253, 17.459], [1.637, 3.74, 18.378], [8.509, 6.826, 16.146], [10.247, 0.035, 24.282], [8.495, 4.132, 24.708], [4.994, 4.132, 24.715], [0.872, 0.675, 14.717], [8.498, 1.326, 24.657], [1.498, 9.386, 24.706], [5.082, 7.75, 20.963], [8.907, 10.342, 19.657], [1.548, 2.431, 21.1], [10.246, 9.062, 22.893], [8.495, 9.384, 24.708], [4.996, 6.575, 24.658], [3.248, 5.282, 24.284], [10.243, 1.285, 22.697], [3.248, 0.031, 24.285], [1.493, 6.576, 24.651], [3.114, 2.369, 18.921], [1.492, 1.328, 24.654], [1.864, 9.163, 18.63], [10.044, 6.794, 20.537], [3.079, 7.548, 18.916], [6.746, 0.033, 24.284], [3.249, 3.812, 22.893], [8.494, 2.697, 23.182], [5.801, 4.848, 16.105], [6.742, 3.813, 22.894], [3.248, 1.285, 22.702], [4.997, 9.383, 24.711], [3.176, 1.162, 20.507], [6.741, 6.536, 22.702], [5.814, 6.553, 18.741], [6.744, 9.064, 22.892], [6.794, 4.095, 18.92], [10.246, 6.534, 22.698], [8.495, 7.948, 23.182], [6.745, 5.281, 24.286], [10.426, 1.445, 20.594], [1.22, 10.478, 20.053], [7.129, 5.67, 17.449], [1.393, 2.61, 16.434], [2.39, 9.786, 15.323], [1.499, 4.134, 24.708], [3.247, 6.536, 22.7], [5.0, 1.326, 24.66], [6.685, 10.212, 19.056], [8.498, 6.573, 24.652], [4.754, 3.79, 19.519], [6.822, 6.406, 20.591], [10.247, 3.81, 22.893], [4.996, 7.945, 23.183], [1.498, 2.696, 23.18], [10.247, 5.282, 24.281], [1.828, 8.184, 14.236], [3.389, 6.531, 20.616], [5.113, 5.175, 20.895], [4.995, 2.695, 23.185], [6.745, 1.287, 22.7], [6.646, 7.826, 16.671], [1.16, 7.265, 14.879], [2.188, 2.732, 12.74], [7.841, 7.956, 16.225], [0.499, 1.29, 12.429], [6.132, 0.69, 14.869], [1.285, 5.092, 16.912], [8.553, 5.225, 20.974], [4.59, 4.433, 16.243], [4.155, 4.104, 17.4], [3.35, 9.1, 16.887], [8.392, 7.851, 21.075], [10.475, 2.633, 18.939], [8.694, 2.478, 20.85], [1.021, 6.124, 14.369], [4.92, 8.525, 18.368], [8.869, 0.308, 12.976], [8.193, 0.485, 14.99], [8.378, 9.038, 15.927], [7.791, 10.276, 19.382], [4.812, 2.349, 20.898], [1.772, 4.086, 14.729]]}, "structure_after_r2SCAN": {"cell_angstrom": [10.5, 10.5, 30.0], "elements": "O Si O Si O O O Si O O Si Si O O Si Si O Si O Si O O O O O O Si O O Si Si O Si O O O O O O O O O Si O Si Si Si Si O O O O O O O O Si Si O O O O Si Si O O Si O O O O Si O O Hf O Hf O O O O O O O Hf Hf O Hf O O O O O O O O O O O Hf O Hf O O O Hf Hf O Hf O Hf O O O O Hf O O O O O Hf Hf Hf O Hf O Hf O O O O O Hf Hf O Hf Hf Hf O Hf O Hf O O C O C Dy O O O C O O O O O O Dy O Dy O C O Dy", "tags": "1001101011100111000101100011100111001000000110010111100010001011001111101211211111111112221221112222222121112221222121212221111122212112222111221111111111111111111111", "positions_angstrom": [[5.644, 1.277, 12.346], [8.084, 5.656, 6.712], [2.458, 1.23, 7.909], [0.503, 1.487, 15.91], [4.069, 6.152, 10.048], [4.621, 7.228, 5.618], [2.537, 3.259, 9.924], [8.967, 0.831, 7.297], [3.934, 7.345, 12.369], [3.514, 0.261, 13.768], [3.033, 3.522, 11.437], [7.81, 8.662, 6.914], [7.625, 8.585, 8.547], [8.273, 6.868, 10.601], [3.099, 6.464, 11.315], [6.603, 9.195, 9.662], [8.011, 5.58, 8.341], [2.859, 3.557, 5.88], [8.404, 7.239, 6.386], [8.041, 6.889, 12.208], [5.014, 1.647, 7.355], [8.664, 8.334, 12.644], [9.906, 3.262, 12.751], [6.356, 9.006, 6.282], [0.539, 3.223, 8.077], [4.599, 8.04, 8.081], [5.946, 2.554, 11.406], [9.222, 4.478, 10.452], [6.49, 6.908, 12.636], [5.016, 5.669, 6.032], [3.93, 6.607, 8.507], [5.66, 8.279, 10.593], [1.227, 7.403, 9.306], [2.614, 5.048, 11.941], [9.648, 1.973, 6.348], [4.716, 5.544, 7.609], [1.271, 1.026, 10.267], [10.43, 6.488, 9.065], [6.643, 5.344, 5.948], [5.637, 10.237, 8.871], [2.336, 6.854, 8.265], [2.965, 3.714, 7.491], [6.07, 1.26, 8.502], [7.321, 3.29, 11.914], [5.396, 8.002, 12.174], [10.417, 3.417, 6.558], [4.815, 8.59, 6.552], [8.708, 9.747, 11.83], [9.85, 0.458, 8.591], [10.129, 9.882, 11.073], [0.763, 8.008, 15.319], [9.436, 1.658, 16.166], [1.775, 7.214, 10.815], [3.967, 4.629, 5.285], [7.546, 1.38, 7.855], [0.984, 8.976, 9.157], [5.115, 0.31, 13.561], [3.644, 0.997, 6.767], [3.87, 9.921, 6.336], [9.304, 4.615, 6.328], [4.645, 3.503, 11.535], [1.226, 3.705, 5.576], [9.018, 5.845, 9.581], [8.76, 4.091, 11.981], [8.76, 9.914, 6.509], [3.258, 1.998, 5.52], [0.374, 10.364, 9.671], [5.575, 9.311, 13.076], [6.066, 2.164, 9.839], [8.614, 5.504, 12.803], [7.55, 9.963, 10.737], [2.073, 2.758, 8.443], [1.25, 10.737, 16.696], [3.429, 9.374, 22.126], [8.949, 4.221, 18.65], [8.473, 6.834, 18.062], [1.677, 8.26, 22.412], [0.323, 8.091, 18.004], [1.666, 7.819, 20.255], [8.987, 4.909, 16.55], [3.732, 4.726, 14.522], [3.054, 5.068, 18.974], [3.851, 10.296, 18.786], [0.255, 5.46, 18.536], [10.284, 6.569, 16.705], [1.803, 4.059, 17.67], [8.568, 7.219, 15.402], [10.428, 0.347, 23.515], [8.676, 4.445, 23.941], [5.175, 4.444, 23.948], [0.719, 0.811, 14.382], [8.679, 1.639, 23.89], [1.679, 9.699, 23.939], [5.275, 8.034, 20.2], [9.168, 10.57, 19.06], [1.719, 2.766, 20.343], [10.426, 9.374, 22.126], [8.676, 9.696, 23.941], [5.176, 6.887, 23.891], [3.428, 5.594, 23.517], [10.424, 1.597, 21.93], [3.429, 0.344, 23.518], [1.674, 6.888, 23.884], [3.274, 2.634, 18.18], [1.673, 1.64, 23.887], [2.001, 9.336, 18.181], [10.205, 7.057, 19.784], [3.27, 7.746, 18.22], [6.927, 0.345, 23.517], [3.43, 4.125, 22.126], [8.675, 3.009, 22.415], [5.746, 5.12, 15.379], [6.923, 4.126, 22.127], [3.429, 1.598, 21.935], [5.178, 9.695, 23.944], [3.336, 1.448, 19.776], [6.922, 6.848, 21.935], [5.908, 6.794, 17.976], [6.924, 9.376, 22.125], [6.906, 4.313, 18.067], [10.427, 6.847, 21.931], [8.676, 8.26, 22.415], [6.926, 5.594, 23.519], [10.603, 1.752, 19.86], [1.432, 10.765, 19.519], [7.177, 5.936, 16.645], [1.4, 2.846, 15.852], [2.157, 9.872, 14.882], [1.68, 4.446, 23.941], [3.428, 6.848, 21.933], [5.18, 1.638, 23.893], [6.984, 10.062, 18.496], [8.678, 6.886, 23.885], [4.906, 4.053, 18.755], [6.982, 6.729, 19.807], [10.428, 4.123, 22.126], [5.177, 8.258, 22.416], [1.679, 3.009, 22.413], [10.428, 5.594, 23.514], [1.606, 8.505, 13.377], [3.624, 6.769, 19.892], [5.316, 5.44, 20.124], [5.176, 3.007, 22.418], [6.926, 1.6, 21.933], [6.647, 8.107, 15.893], [1.021, 7.609, 14.095], [2.223, 2.715, 12.573], [7.868, 8.321, 15.565], [0.466, 1.407, 12.26], [5.92, 0.71, 14.893], [1.347, 5.4, 16.183], [8.674, 5.502, 20.163], [4.508, 4.766, 15.518], [4.087, 4.45, 16.691], [3.291, 9.258, 16.312], [8.576, 8.145, 20.294], [10.652, 2.938, 18.22], [8.856, 2.779, 20.098], [0.753, 6.452, 13.698], [5.026, 8.815, 17.602], [8.784, 0.509, 12.819], [8.025, 0.979, 14.75], [8.396, 9.45, 15.474], [8.074, 10.286, 18.816], [4.984, 2.644, 20.143], [1.581, 4.382, 14.161]]}, "notes_on_the_results": {"known_limit": "Where our DFT code holds a lanthanide's 4f shell in the core, it uses pslibrary's PAW files with an added f projector. That projector was set by agreement with VASP, so a repeat in VASP isn't wholly independent. "}, "run_times": ["melt and quench of 2 cells with the learned potential PET-MAD, 64 runs (166 atoms): 3,417 to 6,874 s each on 4 vCPUs (AMD EPYC, Intel Xeon).", "r²SCAN relaxation in our DFT code, 124 runs (166 atoms): 164 to 922 s each on 16 vCPUs (AMD EPYC, Intel Xeon).", "HSE06 single point in our DFT code, 4 runs (166 atoms): 474 to 797 s each on 16 vCPUs (AMD EPYC, Intel Xeon)."]}